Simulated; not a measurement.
{"formula": "Hf4Co3Ni", "space_group": "R-3m", "property": "Bader charges", "method": {"name": "r²SCAN, with Bader's analysis of the density", "program": "our DFT code", "known_error": "In our tests on over 100 crystals, our DFT code's and VASP's mean charges of an element differed by 0.01 e in the median, and by about 0.3 e at most, in perchlorates, where our DFT code's match a calculation with all the electrons."}, "notes": ["A Bader charge is not an oxidation state: in a salt it's usually smaller, and in an alloy it also counts how the atoms share the space.", "Our own script averages the atoms' charges, and gives any maximum of the density on a bond between two like atoms of a non-metal or metalloid to those atoms.", "Electrons between the atoms, as in an electride, count as an atom's unless the density has a maximum there.", "The values leave out spin–orbit coupling.", "The remaining notes are on the crystal's structure and ground state.", "r²SCAN puts the magnetic metals Cr, Fe and Co too low in energy beside many of their compounds, so one that has been made can seem unstable, most of all where that element is among its competing phases.", "r²SCAN can give a metal moments that are too large, or that the real one lacks, and can choose the wrong order."], "values": {"mean_charges_e": {"Hf": 1.36, "Co": -1.35, "Ni": -1.39}, "mean_basin_volumes_Å3": {"Hf": 14.2, "Co": 17.7, "Ni": 17.4}}, "structure": {"cell": {"a": 4.481, "c": 21.935}, "sites": [["Hf", "6c", 0, 0, 0.125], ["Hf", "6c", 0, 0, 0.3753], ["Co", "3a", 0, 0, 0], ["Co", "6c", 0, 0, 0.2502], ["Ni", "3b", 0, 0, 0.5]], "relaxed_in": "r²SCAN", "starting_structure": "a calculated one from the Alexandria database"}, "ground_state": {"method": "r²SCAN", "program": "our DFT code", "energy_above_hull_meV_per_atom": 48, "magnetic_order": "ferrimagnetic"}, "run_times": {"this_property": ["Our DFT code, r²SCAN single point with Bader charges (8 atoms, 864 k-points, spin-polarised): 45 s on 16 vCPUs (AMD EPYC)."]}}